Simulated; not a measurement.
{"formula": "Ta2IrPd", "space_group": "P4/mmm", "property": "Mössbauer parameters", "of": {"nucleus": "193Ir"}, "method": {"name": "r²SCAN", "program": "dft", "known_error": "These runs use's own PAW data, which differ from the ground state's."}, "notes": ["Spin–orbit coupling is left out, which can move the gradients at and beside Ta and Ir. In our tests it moved some heavy elements' by next to nothing, and Bi's in Bi₂Se₃ by over half."], "structure": {"cell": {"a": 2.829, "c": 7.983}, "sites": [["Ta", "2g", 0, 0, 0.2417], ["Ir", "1c", 0.5, 0.5, 0], ["Pd", "1d", 0.5, 0.5, 0.5]], "relaxed_in": "r²SCAN", "starting_structure": "a calculated one from the Alexandria database"}, "values": {"sites": {"Ir": {"isomer_shift_mm_per_s": 1.02, "quadrupole_splitting_mm_per_s": -0.12, "Vzz_1e21_V_per_m2": -0.78, "asymmetry": 0, "Vzz_axis": "along c"}}}, "ground_state": {"method": "r²SCAN", "program": "dft", "energy_above_hull_meV_per_atom": 79, "magnetic_order": "none"}, "notes_on_the_results": {"notes": ["The parameters are for atoms at rest. Velocities are for the γ ray of 73 keV. The splitting has the sign of eQVzz, for the ground level's tabulated quadrupole moment Q of +751 mb (Stone, IAEA, INDC(NDS)-0833, 2021).", "At Ir, a coarser mesh of k-points changes the quadrupole splitting by 0.02 mm/s.", "By Löwdin's projections in the DFT code, Ir's d orbitals hold 7.86 electrons, and dxy + dx²−y² − (dxz + dyz)/2 − dz² is +0.07, with z along the axis of Vzz. These counts move charge from anions to cations, so they compare only between sites with like neighbours, and to about 0.03 electron. A positive imbalance makes Vzz more positive, but uneven p orbitals, which aren't counted, often outweigh it.", "The isomer shift is against Ir metal, from the density at the nucleus by a straight line that is fitted to the measured shifts of 7 sites. So few sites make the known error itself unsure, and five of them are complex ions, which we calculated in salts of our own choice."]}, "run_times": {"this_property": ["r²SCAN single point with electric field gradients (4 atoms, 15,680 k-points): 1.8 min on 4 vCPUs (Intel Xeon).", "r²SCAN single point with electric field gradients on a coarser k-mesh as a check (4 atoms, 6,174 k-points): 1.9 min on 4 vCPUs (Intel Xeon).", "r²SCAN single point (4 atoms, 3,380 k-points): 24 s on 4 vCPUs (AMD EPYC).", "Together these used 16 vCPU-minutes."]}}